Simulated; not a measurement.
{"material": "amorphous SiO₂/largely crystalline HfO₂ with an oxide layer of 75% Ta and 25% V", "family": "dipole layers between amorphous silica and largely crystalline hafnia", "design": {"dopant": "Ta", "codopant": "V", "share": 25}, "added_cations_1e14_per_cm2": {"Ta": 5.44, "V": 1.81}, "method": "Learned potentials made this structure. NEP89 quenched the two films, and PET-MAD relaxed them, and then, with every mass set to 25 u, melted the middle of the stack at 5000 K, held it at 3200 K for 4.5 ps, cooled it to 1400 K in 9 ps and then to 100 K, and relaxed it. r²SCAN at 500 eV (PAW, Γ point, dipole correction) then relaxed it for up to 12 steps, towards 0.12 eV/Å. Atoms tagged 0 stayed where the potentials put them, and those tagged 2 moved as one body. The undoped stacks' and crystalline oxides' values were calculated beforehand in the DFT code, with the same PAW files. A threshold shift is the vacuum step of a blank, which is the same stack with a layer of HfO₂, less this stack's.", "check_against_measurements": "This method missed its check: for six elements, differences between mean shifts were 0.32 V off, where 0.25 was allowed and predicting no change gives 0.44. That supports a large change's direction, and not its size. The other quantities are unchecked. No measured shift was compared for V.", "limits": "There is no silicon channel, gate metal or fixed charge, and the layer was put at the interface by hand. The potentials have no explicit long-range electrostatics. PET-MAD's energies favour large dipoles more than r²SCAN's do, so it probably exaggerates differences between layers. The slab's free faces can set its gap. The melt's height is fixed by an assumed volume for each oxide, which the added thickness mostly repeats.", "note": "This is one small glass. Its step scatters from glass to glass by 0.6 to 1.2 V, depending on the layer, so only the mean of many is a prediction. A state's shares are as the DFT code divides it among the atoms, and another division would give other shares.", "zero_of_the_shifts": "The blank only adds HfO₂ to HfO₂, which should shift nothing, yet its vacuum step lies 0.26 ± 0.05 V from that of the stack with no layer, for an unknown cause. So the zero of these shifts is unsure by about that much, and those from the blank were mostly more negative than the measured ones. This layer's mean shift is negative from the blank and positive from the stack with no layer, so the calculation doesn't show which way it moves a threshold.", "threshold_shift_of_all_cells_V": {"mean": -0.199, "standard_error": 0.051, "cells": 126, "mean_from_the_stack_with_no_layer": 0.058}, "r2SCAN": {"vacuum_step_hafnia_less_silica_eV": -0.884, "slab_gap_eV": 2.724, "highest_filled_state_shares": {"Si": 0.0, "O": 0.95, "Hf": 0.04, "V": 0.0, "Ta": 0.01}, "lowest_empty_state_shares": {"Si": 0.01, "O": 0.25, "Hf": 0.01, "V": 0.71, "Ta": 0.02}, "threshold_shift_V": -0.656, "largest_force_left_eV_per_angstrom": 0.097, "dopants": {"Ta": {"effective_coordination_number": 4.52, "oxygen_bond_angstrom": 1.915, "share_of_its_oxygens_on_Si": 0.17, "share_of_its_oxygens_on_Hf": 0.67}, "V": {"effective_coordination_number": 3.16, "oxygen_bond_angstrom": 1.696, "share_of_its_oxygens_on_Si": 0.29, "share_of_its_oxygens_on_Hf": 0.29}}, "Si_O_Si_bridges": 43, "oxygens_on_one_Si": 10, "O_O_bonds": 0}, "structure_from_the_learned_potentials": {"cell_angstrom": [10.5, 10.5, 30.0], "elements": "Si O Si O O O O Si Si Si O Si Si O O O O O Si O O O Si Si O O Si O O Si Si O Si O O O O O Si O O Si O O O O O Si Si O O O O Si Si O O O O O O Si Si O O O O Si O Si O O O Hf Hf O Hf Hf O Hf Hf O O O O O O O O O Hf Hf Hf O O O O O O O Hf Hf Hf Hf O O O O Hf O O O Hf O O Hf O O O O O Hf O O O O O Hf O O O O Hf O Hf Hf Hf Hf O O O O O Hf O O O O O V O Ta Ta V O O O O O Ta O O O O O O O O Ta Ta Ta O", "tags": "1111100100001101100111010101011000010011100001010010110000011100101110112221112112112111112221111212111212121111121222121121221211121111121112211111111111111111111111111111", "positions_angstrom": [[6.357, 6.998, 9.68], [9.805, 10.192, 9.889], [1.063, 5.692, 9.74], [3.1, 1.167, 12.025], [7.342, 0.444, 9.984], [4.228, 0.771, 6.062], [3.615, 0.023, 8.416], [9.492, 6.471, 11.69], [8.544, 1.323, 6.177], [1.654, 8.799, 6.682], [7.317, 7.693, 6.159], [6.32, 3.353, 6.214], [7.656, 4.276, 11.556], [6.995, 3.462, 10.301], [10.498, 6.438, 8.603], [5.963, 6.109, 11.007], [8.377, 5.596, 10.9], [3.289, 8.769, 6.513], [4.272, 9.977, 7.031], [6.876, 8.416, 10.275], [0.582, 10.303, 12.101], [1.368, 8.292, 10.746], [1.027, 1.058, 5.893], [5.738, 3.128, 9.293], [3.034, 5.487, 8.078], [4.822, 1.98, 9.993], [7.544, 6.204, 6.801], [9.445, 8.077, 11.432], [8.376, 9.32, 8.042], [4.608, 1.252, 11.428], [5.071, 2.471, 14.052], [3.107, 3.1, 7.188], [0.102, 6.146, 7.023], [7.594, 2.522, 5.629], [7.888, 10.376, 5.762], [5.785, 5.999, 14.878], [9.104, 5.886, 6.494], [1.35, 9.315, 8.223], [1.535, 1.05, 11.625], [8.795, 3.281, 12.226], [0.354, 5.747, 11.171], [2.081, 4.222, 7.723], [1.308, 1.248, 7.498], [0.946, 4.78, 6.716], [2.177, 1.953, 5.115], [0.77, 2.351, 12.227], [8.712, 1.345, 7.822], [6.78, 9.837, 11.066], [7.343, 9.203, 6.762], [6.665, 4.953, 6.221], [5.433, 2.141, 12.522], [1.139, 9.95, 5.635], [5.256, 10.271, 11.352], [3.938, 5.814, 9.33], [8.544, 0.18, 8.946], [5.803, 9.532, 7.154], [6.145, 2.661, 7.692], [0.892, 7.412, 6.373], [7.179, 6.339, 8.38], [6.852, 4.763, 12.932], [1.294, 4.149, 9.178], [10.013, 2.776, 13.153], [2.012, 0.276, 8.61], [4.918, 3.121, 5.377], [2.637, 6.144, 10.329], [10.025, 1.533, 5.533], [1.66, 0.946, 10.009], [0.044, 9.205, 10.978], [4.82, 4.459, 9.375], [3.613, 2.255, 5.888], [4.826, 7.141, 9.087], [7.649, 10.049, 12.464], [2.002, 9.64, 23.036], [9.008, 7.969, 24.167], [0.268, 5.532, 22.558], [3.655, 8.788, 20.705], [9.031, 2.492, 21.866], [7.298, 5.035, 18.967], [9.017, 4.543, 23.064], [2.345, 7.071, 17.083], [5.572, 7.865, 20.356], [7.258, 6.724, 24.294], [8.902, 6.122, 15.712], [7.262, 1.101, 21.759], [5.506, 1.577, 23.741], [9.327, 6.164, 13.239], [7.291, 6.281, 20.627], [10.378, 1.362, 17.438], [5.66, 6.795, 18.65], [8.602, 3.309, 16.085], [3.749, 0.241, 23.574], [7.25, 0.241, 23.585], [5.505, 7.977, 24.16], [9.447, 9.248, 18.022], [3.794, 3.65, 21.473], [0.186, 6.203, 20.609], [5.346, 1.486, 20.154], [3.76, 9.163, 24.877], [6.838, 1.206, 17.87], [9.008, 1.573, 23.757], [0.028, 0.173, 19.129], [0.207, 6.022, 14.684], [3.764, 4.628, 19.262], [3.768, 5.536, 22.557], [3.765, 6.185, 20.57], [2.007, 1.577, 23.739], [0.456, 7.412, 16.303], [1.997, 7.07, 22.36], [3.773, 0.138, 19.725], [3.512, 1.068, 21.713], [6.738, 5.128, 17.0], [3.811, 5.398, 17.274], [1.998, 2.585, 21.935], [5.518, 4.549, 23.054], [2.278, 8.511, 18.443], [0.247, 0.239, 23.584], [5.498, 7.069, 22.354], [3.758, 6.722, 24.297], [5.541, 9.563, 19.303], [0.254, 9.159, 24.885], [3.166, 8.845, 12.582], [7.028, 0.435, 19.718], [7.247, 9.162, 24.885], [0.231, 8.835, 20.336], [2.017, 4.547, 23.055], [0.258, 6.718, 24.304], [7.297, 3.59, 21.562], [7.273, 5.533, 22.556], [0.243, 3.689, 21.358], [7.515, 8.934, 20.505], [4.482, 1.236, 14.908], [5.507, 9.642, 23.025], [7.424, 4.659, 15.119], [1.869, 0.655, 19.525], [0.397, 4.545, 19.361], [9.039, 7.689, 20.338], [5.55, 2.641, 21.908], [2.004, 7.972, 24.165], [4.148, 0.427, 17.665], [5.635, 4.109, 19.506], [0.326, 1.25, 21.817], [9.011, 7.066, 22.359], [9.002, 9.636, 23.039], [1.981, 7.656, 20.238], [6.087, 7.821, 12.996], [8.943, 4.044, 19.371], [9.011, 1.147, 19.972], [4.064, 7.823, 16.33], [1.846, 2.702, 15.839], [2.428, 7.541, 12.139], [0.317, 4.276, 17.347], [5.605, 6.836, 16.662], [10.371, 2.82, 16.322], [5.573, 6.336, 12.805], [3.972, 3.706, 14.173], [2.124, 3.494, 19.587], [1.317, 7.183, 13.405], [4.445, 3.012, 17.026], [10.468, 3.872, 14.303], [3.181, 3.948, 15.852], [9.494, 1.492, 14.103], [1.874, 6.033, 18.812], [6.909, 0.353, 15.314], [8.776, 6.765, 18.487], [3.866, 6.353, 12.641], [7.08, 7.994, 16.603], [9.069, 9.076, 15.126], [6.328, 2.962, 14.936], [9.023, 7.861, 16.808], [5.356, 1.331, 16.681], [8.261, 10.467, 14.227], [2.076, 5.495, 15.484]]}, "structure_after_r2SCAN": {"cell_angstrom": [10.5, 10.5, 30.0], "elements": "Si O Si O O O O Si Si Si O Si Si O O O O O Si O O O Si Si O O Si O O Si Si O Si O O O O O Si O O Si O O O O O Si Si O O O O Si Si O O O O O O Si Si O O O O Si O Si O O O Hf Hf O Hf Hf O Hf Hf O O O O O O O O O Hf Hf Hf O O O O O O O Hf Hf Hf Hf O O O O Hf O O O Hf O O Hf O O O O O Hf O O O O O Hf O O O O Hf O Hf Hf Hf Hf O O O O O Hf O O O O O V O Ta Ta V O O O O O Ta O O O O O O O O Ta Ta Ta O", "tags": "1111100100001101100111010101011000010011100001010010110000011100101110112221112112112111112221111212111212121111121222121121221211121111121112211111111111111111111111111111", "positions_angstrom": [[6.336, 6.974, 9.651], [9.828, 10.259, 9.858], [1.061, 5.676, 9.732], [3.1, 1.142, 11.99], [7.309, 0.429, 9.94], [4.228, 0.771, 6.062], [3.615, 0.023, 8.416], [9.444, 6.488, 11.534], [8.544, 1.323, 6.177], [1.654, 8.799, 6.682], [7.317, 7.693, 6.159], [6.32, 3.353, 6.214], [7.665, 4.208, 11.418], [6.965, 3.413, 10.192], [10.498, 6.438, 8.603], [6.011, 6.049, 10.956], [8.408, 5.512, 10.762], [3.289, 8.769, 6.513], [4.272, 9.977, 7.031], [6.854, 8.394, 10.216], [0.557, 10.297, 12.069], [1.425, 8.345, 10.712], [1.027, 1.058, 5.893], [5.683, 3.101, 9.251], [3.034, 5.487, 8.078], [4.766, 1.937, 9.915], [7.544, 6.204, 6.801], [9.446, 8.07, 11.178], [8.376, 9.32, 8.042], [4.586, 1.206, 11.346], [4.945, 2.464, 13.881], [3.107, 3.1, 7.188], [0.102, 6.146, 7.023], [7.594, 2.522, 5.629], [7.888, 10.376, 5.762], [5.764, 5.893, 14.628], [9.104, 5.886, 6.494], [1.35, 9.315, 8.223], [1.531, 1.035, 11.61], [8.776, 3.116, 11.965], [0.34, 5.742, 11.154], [2.081, 4.222, 7.723], [1.308, 1.248, 7.498], [0.946, 4.78, 6.716], [2.177, 1.953, 5.115], [0.79, 2.35, 12.203], [8.712, 1.345, 7.822], [6.745, 9.804, 10.995], [7.343, 9.203, 6.762], [6.665, 4.953, 6.221], [5.445, 2.113, 12.399], [1.139, 9.95, 5.635], [5.218, 10.221, 11.283], [3.916, 5.798, 9.345], [8.544, 0.18, 8.946], [5.803, 9.532, 7.154], [6.145, 2.661, 7.692], [0.892, 7.412, 6.373], [7.179, 6.339, 8.38], [6.9, 4.647, 12.814], [1.293, 4.134, 9.172], [9.943, 2.745, 12.998], [2.012, 0.276, 8.61], [4.918, 3.121, 5.377], [2.613, 6.128, 10.323], [10.025, 1.533, 5.533], [1.659, 0.956, 9.997], [0.067, 9.22, 10.898], [4.767, 4.427, 9.394], [3.613, 2.255, 5.888], [4.8, 7.122, 9.09], [7.66, 9.996, 12.351], [1.865, 9.416, 22.666], [8.871, 7.745, 23.796], [0.132, 5.308, 22.188], [3.574, 8.565, 20.423], [8.875, 2.295, 21.498], [7.184, 4.822, 18.68], [8.88, 4.319, 22.693], [2.24, 7.031, 16.776], [5.479, 7.691, 20.042], [7.122, 6.5, 23.924], [8.773, 6.032, 15.552], [7.094, 0.89, 21.404], [5.369, 1.353, 23.37], [9.186, 6.352, 13.09], [7.169, 6.098, 20.282], [10.284, 1.123, 17.244], [5.495, 6.604, 18.358], [8.481, 3.123, 15.965], [3.612, 0.017, 23.203], [7.113, 0.017, 23.215], [5.368, 7.753, 23.79], [9.202, 9.073, 18.014], [3.657, 3.388, 21.159], [0.057, 6.017, 20.262], [5.188, 1.253, 19.796], [3.624, 8.939, 24.506], [6.678, 1.148, 17.571], [8.872, 1.349, 23.386], [-0.071, 0.044, 19.085], [0.044, 6.006, 14.49], [3.676, 4.416, 18.814], [3.632, 5.312, 22.186], [3.59, 5.932, 20.201], [1.87, 1.353, 23.368], [0.311, 7.381, 16.102], [1.86, 6.846, 21.989], [3.632, -0.13, 19.371], [3.383, 0.809, 21.352], [6.599, 4.986, 16.747], [3.687, 5.334, 16.905], [1.89, 2.345, 21.527], [5.382, 4.325, 22.683], [2.289, 8.423, 18.188], [0.111, 0.015, 23.213], [5.362, 6.845, 21.984], [3.621, 6.498, 23.927], [5.435, 9.353, 18.914], [0.117, 8.935, 24.515], [3.114, 8.892, 12.675], [6.885, 0.242, 19.367], [7.111, 8.938, 24.515], [0.18, 8.654, 20.088], [1.881, 4.323, 22.685], [0.122, 6.494, 23.933], [7.166, 3.384, 21.174], [7.136, 5.309, 22.186], [0.111, 3.432, 20.996], [7.36, 8.744, 20.238], [4.277, 1.239, 14.688], [5.37, 9.418, 22.654], [7.405, 4.515, 14.955], [1.782, 0.596, 19.222], [0.286, 4.38, 19.012], [8.934, 7.558, 19.996], [5.415, 2.415, 21.547], [1.868, 7.748, 23.795], [4.015, 0.254, 17.323], [5.511, 3.89, 19.2], [0.179, 0.913, 21.361], [8.874, 6.842, 21.988], [8.865, 9.412, 22.669], [1.897, 7.427, 19.929], [6.109, 7.818, 12.884], [8.848, 3.864, 19.01], [8.818, 1.074, 19.658], [3.972, 7.733, 15.984], [1.602, 2.523, 15.296], [2.431, 7.592, 12.132], [0.329, 4.006, 17.03], [5.461, 6.713, 16.399], [10.235, 2.532, 16.081], [5.586, 6.333, 12.739], [3.842, 3.7, 13.928], [2.018, 3.368, 19.262], [1.274, 7.184, 13.322], [4.051, 2.917, 16.898], [10.164, 3.941, 14.084], [2.908, 3.806, 15.544], [9.469, 1.481, 14.021], [1.692, 5.929, 18.412], [6.734, 0.324, 15.063], [8.661, 6.566, 18.205], [3.883, 6.419, 12.556], [6.952, 7.878, 16.388], [8.949, 9.07, 15.041], [6.12, 2.922, 14.885], [8.874, 7.773, 16.635], [5.17, 1.307, 16.451], [8.179, 10.453, 14.111], [1.884, 5.384, 15.226]]}, "run_times": ["melt and quench of 2 cells with the learned potential PET-MAD, 64 runs (172 atoms): 2,149 to 5,078 s each on 4 vCPUs (AMD EPYC, Intel Xeon).", "r²SCAN relaxation, 128 runs (172 atoms): 144 to 738 s each on 16 vCPUs (AMD EPYC, Intel Xeon).", "HSE06 single point, 4 runs (172 atoms): 580 to 1,245 s each on 16 vCPUs (AMD EPYC, Intel Xeon)."]}